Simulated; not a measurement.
{"formula": "KAsSeO6", "space_group": "P312", "property": "relaxed structure and formation energy", "method": {"name": "r²SCAN", "program": "dft", "known_error": "On oxides and halides in our tests, it missed measured formation enthalpies by 0.07 eV per atom and volumes by 1% on average. Its competing phases and elements may have used any of our builds. Put on one zero, their energies agreed within 0.13 meV per atom in nine of ten, but about one magnetic run in fifty ended in another state."}, "notes": ["A learned potential took the relaxation's first steps, and DFT finished it. No distortion of lower symmetry was looked for, except any that an order of spins or orbitals brings, so the crystal may be unstable against one.", "The hull is built from a list of measured and predicted phases of these elements, in the same method. Most of those were relaxed by a learned potential and then loosely by DFT, which in a few left the potential's cell as it was.", "Our list of phases has no other structure of this formula, so none was compared.", "The gap in r²SCAN is typically 20 to 30% too narrow, by our tests."], "values": {"formation_energy_eV_per_atom": -1.182, "energy_above_hull_meV_per_atom": 29, "cohesive_energy_eV_per_atom": 3.77, "band_gap_eV": 3.59, "gap_is_direct": false, "least_direct_gap_eV": 3.79, "density_g_per_cm3": 3.93, "volume_Å3_per_atom": 13.57, "magnetic_order": "none", "dimensions_of_bonding": 3, "is_polar": false, "nearest_neighbours_Å": {"Se–O": 1.81, "As–O": 1.84, "K–O": 2.72}, "neighbours": {"K": "6 O at 2.72 Å", "As": "6 O at 1.84 Å [AsO₆ octahedron, angles 80 to 98°]", "Se": "6 O at 1.81 Å [SeO₆ octahedron, angles 82 to 98°]", "O": "1 Se at 1.81 Å, 1 As at 1.84 Å (Se–O–As 99°) and 1 K at 2.72 Å"}, "lowest_mixture_of_other_formulas": [{"formula": "K2Se2O7", "space_group": "C2/c", "share_of_atoms": 0.611, "formation_energy_eV_per_atom": -1.212, "structure_is_from": "the Materials Project"}, {"formula": "As2O5", "space_group": "P2_12_12_1", "share_of_atoms": 0.389, "formation_energy_eV_per_atom": -1.209, "structure_is_from": "the Materials Project"}], "energy_above_that_mixture_meV_per_atom": 29}, "structure": {"cell": {"a": 4.815, "c": 6.081}, "sites": [["K", "1a", 0, 0, 0], ["As", "1d", "1/3", "2/3", 0.5], ["Se", "1f", "2/3", "1/3", 0.5], ["O", "6l", 0.3829, 0.005, 0.3304]], "relaxed_in": "r²SCAN", "before_relaxation": {"source": "a calculated one from the Alexandria database", "space_group": "P312", "cell": {"a": 4.901, "c": 6.157}, "sites": [["K", "1a", 0, 0, 0], ["As", "1d", "1/3", "2/3", 0.5], ["Se", "1f", "2/3", "1/3", 0.5], ["O", "6l", 0.3851, 0.005, 0.3284]]}}, "notes_on_the_results": {"notes": ["Through its 6 O, As shares edges with 3 Se. Through its 6 O, Se shares edges with 3 As. That count leaves out K.", "The formation energy is relative to bcc K, black As (not its usual form), trigonal Se and O₂ molecules.", "No moments survive from a start with parallel spins.", "The band gap is indirect, from a point near k = (0.56, −0.11, 0.24) to Γ. The least direct gap lies at Γ. Here k is in the reciprocal axes of the conventional cell."]}, "run_times": {"relaxation_and_ground_state": ["The learned potential PET-MAD, first guess at the structure, which DFT may not use (9 atoms): 19 s on 4 vCPUs (AMD EPYC).", "r²SCAN single point, 2 runs (9 atoms): 6 s (81 k-points, spin-polarised) and 9 s (384 k-points) on 4 vCPUs (AMD EPYC).", "r²SCAN relaxation (9 atoms, 81 k-points, 5 steps): 8 s on 4 vCPUs (AMD EPYC).", "r²SCAN single point with band energies, 2 runs (9 atoms, 81 k-points): 6 s (bands at 22 k-points) and 10 s (bands at 87 k-points) on 4 vCPUs (AMD EPYC).", "Together these used 3.9 vCPU-minutes."]}}